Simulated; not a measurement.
{"formula": "Gd3Ni5Al19", "space_group": "Cmcm", "property": "orbital make-up of the electronic states", "method": {"name": "r²SCAN, with Löwdin's projections of the states", "program": "our DFT code", "known_error": "In our tests on 61 crystals, our DFT code and VASP agreed within 0.05 eV on a centre and 1 point on a share nine times in ten, but another choice of orbitals often changes a share by 10 to 60% of itself, and typically moves a centre by 0.1 eV, or by 0.3 for an early metal's d and 0.7 for a metal's p."}, "notes": ["Our DFT code projects the states on free atoms' orbitals, made orthogonal by Löwdin's method, and our own script averages over energy, so counts and shares are approximate.", "A shell's centre is the mean energy of the middle 80% of its filled states, over all its element's atoms, and its marks are the means around their 10% and 90% points. Its count includes its share of the bonds, so a formally empty shell has one too.", "r²SCAN puts Gd's filled 4f states about 3 eV too high, and its empty ones too low.", "Energies are from the Fermi level, and states are counted down to −12 eV, or −17 for Gd 5d and Al 3p. A shell may have gaps between its marks, so its centre is a mean and needn't be a level. Weight in a distant band can pull a mark far out, and the centre too.", "Densities of states are of both spins, and are converged to about 5%, except beside narrow peaks and in dips. Those at the Fermi level are averaged over about 0.1 eV, so beside a steep edge they take in its tail.", "The rest of the states lies in shells that aren't named, such as most elements' outer s, or in no orbital, as between the atoms. Most metals' empty p shells aren't projected on, so their neighbours' counts and shares take in part of that weight.", "The d shell of Gd is wide enough to take in part of the neighbours' states, so its weight in the filled states and at the Fermi level can be too high.", "These states are calculated without spin–orbit coupling, which would split Gd 4f.", "The remaining notes are on the crystal's structure and ground state.", "r²SCAN can choose the wrong magnetic order in a metal."], "caution": "The crystal's structure or ground state is in some doubt; see the notes after the results.", "values": {"filled_shells": {"Gd 5d": {"electrons_per_atom": 2.6, "centre_eV": -2.53, "lower_mark_eV": -6.1, "upper_mark_eV": -0.6}, "Gd 4f": {"electrons_per_atom": 7.0, "centre_eV": -5.09, "lower_mark_eV": -5.2, "upper_mark_eV": -4.9}, "Ni 3d": {"electrons_per_atom": 8.9, "centre_eV": -2.78, "lower_mark_eV": -4.0, "upper_mark_eV": -1.7}, "Al 3p": {"electrons_per_atom": 2.2, "centre_eV": -3.88, "lower_mark_eV": -8.1, "upper_mark_eV": -1.0}}, "states_at_the_fermi_level_per_eV_per_atom": 0.25, "mean_states_per_eV_per_atom_in_ranges_from_the_fermi_level": {"−1.5 to 0 eV": 0.35, "−0.3 to 0 eV": 0.23, "0 to 0.3 eV": 0.25, "0 to 1.5 eV": 0.36}, "shares_at_the_fermi_level_percent": {"Al 3p": 49, "Gd 5d": 19, "Ni 3d": 13, "Gd 4f": 2, "the rest": 17}, "states_at_the_fermi_level_per_eV_per_atom_of_its_element": {"Gd 5d": 0.42, "Gd 4f": 0.041, "Ni 3d": 0.18, "Al 3p": 0.17}}, "structure": {"cell": {"a": 4.062, "b": 15.912, "c": 26.913}, "sites": [["Gd", "4c", 0, 0.1113, 0.25], ["Gd", "8f", 0, 0.3333, 0.1351], ["Ni", "4c", 0, 0.4536, 0.25], ["Ni", "8f", 0, 0.1592, 0.542], ["Ni", "8f", 0, 0.4467, 0.5835], ["Al", "4c", 0, 0.3059, 0.25], ["Al", "8f", 0, 0.036, 0.6001], ["Al", "8f", 0, 0.0787, 0.7018], ["Al", "8f", 0, 0.0965, 0.0375], ["Al", "8f", 0, 0.1292, 0.135], ["Al", "8f", 0, 0.2659, 0.0283], ["Al", "8f", 0, 0.2779, 0.693], ["Al", "8f", 0, 0.292, 0.5879], ["Al", "8f", 0, 0.432, 0.0305], ["Al", "8f", 0, 0.4659, 0.6735]], "relaxed_in": "r²SCAN", "starting_structure": "a measured one from the Crystallography Open Database"}, "ground_state": {"method": "r²SCAN", "program": "our DFT code", "energy_above_hull_meV_per_atom": 4, "magnetic_order": "antiferromagnetic", "kind_of_order_is_decided_in_this_method": false}, "notes_on_the_results": {"notes": ["Within 1.5 eV of the Fermi level the density of states, per eV and atom and averaged over about 0.1 eV, is highest (0.61) at the lower end of that range. Within 1.5 eV of the Fermi level it is lowest (0.23) at −0.30 eV.", "The remaining notes are on the crystal's structure and ground state.", "The magnetic order is undecided, since the lowest states are too close to rank with confidence."]}, "run_times": {"this_property": ["Our DFT code, r²SCAN single point with density of states (108 atoms, 81 k-points, 240-point k-mesh for the density of states, spin-polarised): 25 min on 32 vCPUs (Intel Xeon)."]}}